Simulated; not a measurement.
{"series": "Hf0.5Zr0.5O2 with n Mg on cation sites and n anion vacancies, in a cell of 32 formula units, as a (001) film at 0% strain", "what_changes": "the number n", "about": "These values are gathered from the members' own records, and the series may have further members that aren't given here. A pair of members is compared in the methods that have both. The methods disagree on it if two put it in opposite orders, each by more than any stated margin, and it's otherwise too close to tell if one is within that margin. Signs are counted likewise. A percentage is null where the mean size is within the margin. Agreement between methods doesn't show that they're right.", "quantities": [{"quantity": "the monoclinic (P2₁/c) phase's energy over that of the polar phase in the film's named orientation, in meV per formula unit", "methods_and_checks": ["DFT, from structures that the learned potential PET-MAD proposed. Each semilocal functional has its own relaxations, and any other method is a single point on those of r²SCAN+rVV10. A film is a bulk cell, strained from its own composition's stress-free polar phase. This phase takes its lowest orientation on that plane in r²SCAN+rVV10, while the polar one that it's set against isn't turned. The other methods mostly keep that orientation, which needn't be their lowest. The nearest checks against measurements follow, for r²SCAN+rVV10. The tetragonal phase's energy over the monoclinic's at 0 K, against the heats of that change in hot HfO2 and ZrO2: 28% too high on 2 values (mark 30%); the change is 98% off. This missed our marks. Whether the dopants with which one lab found a high remanent polarisation (Y, La, Sr, Ba, Nd, Sm and Er) favour polar over monoclinic HfO2, at 6.25%, more than those with a low one (Al, Ga, In, Mg, Co and Ni): 42 of 42 pairs go the right way. This met our marks. The order within either group wasn't tested. Which way HfO2's phases move with more Y, Sr, Ba, Mg or Ce, against experiment: 5 of 6 go the right way. This met our marks. The wrong one is Mg's."], "members": [{"member": "n = 0 (Hf16Zr16O64)", "r²SCAN+rVV10": -34.3, "r²SCAN": -48.2, "PBEsol": -50.7, "LDA": -39.8, "HSE06": -55.8}, {"member": "n = 1 (Zr16Hf15MgO63)", "r²SCAN+rVV10": -32.4, "r²SCAN": -45.9, "PBEsol": -48.0, "LDA": -37.0, "HSE06": -54.3}, {"member": "n = 2 (Hf15Zr15Mg2O62)", "r²SCAN": -46.1, "PBEsol": -47.9, "LDA": -36.7, "HSE06": -55.5}]}, {"quantity": "the tetragonal (P4₂/nmc) phase's energy over that of the polar phase in the film's named orientation, in meV per formula unit", "methods_and_checks": ["DFT, from structures that the learned potential PET-MAD proposed. Each semilocal functional has its own relaxations, and any other method is a single point on those of r²SCAN+rVV10. A film is a bulk cell, strained from its own composition's stress-free polar phase. This phase takes its lowest orientation on that plane in r²SCAN+rVV10, while the polar one that it's set against isn't turned. The other methods mostly keep that orientation, which needn't be their lowest. The nearest checks against measurements follow, for r²SCAN+rVV10. The tetragonal phase's energy over the monoclinic's at 0 K, against the heats of that change in hot HfO2 and ZrO2: 28% too high on 2 values (mark 30%); the change is 98% off. This missed our marks. Whether the dopants with which one lab found a high remanent polarisation (Y, La, Sr, Ba, Nd, Sm and Er) favour polar over monoclinic HfO2, at 6.25%, more than those with a low one (Al, Ga, In, Mg, Co and Ni): 42 of 42 pairs go the right way. This met our marks. The order within either group wasn't tested. Which way HfO2's phases move with more Y, Sr, Ba, Mg or Ce, against experiment: 5 of 6 go the right way. This met our marks. The wrong one is Mg's."], "members": [{"member": "n = 0 (Hf16Zr16O64)", "r²SCAN+rVV10": 58.8, "r²SCAN": 60.0, "PBEsol": 56.3, "LDA": 49.5, "HSE06": 58.5}, {"member": "n = 1 (Zr16Hf15MgO63)", "r²SCAN+rVV10": 43.5, "r²SCAN": 45.4, "PBEsol": 41.8, "LDA": 33.6, "HSE06": 44.0}, {"member": "n = 2 (Hf15Zr15Mg2O62)", "r²SCAN": 12.4, "PBEsol": 7.6, "LDA": -2.5, "HSE06": 10.2}]}, {"quantity": "the best-oriented polar phase's energy over that of the polar phase in the film's named orientation, in meV per formula unit", "methods_and_checks": ["DFT, from structures that the learned potential PET-MAD proposed. Each semilocal functional has its own relaxations, and any other method is a single point on those of r²SCAN+rVV10. A film is a bulk cell, strained from its own composition's stress-free polar phase. This phase takes its lowest orientation on that plane in r²SCAN+rVV10, while the polar one that it's set against isn't turned. The other methods mostly keep that orientation, which needn't be their lowest. The nearest checks against measurements follow, for r²SCAN+rVV10. The tetragonal phase's energy over the monoclinic's at 0 K, against the heats of that change in hot HfO2 and ZrO2: 28% too high on 2 values (mark 30%); the change is 98% off. This missed our marks. Whether the dopants with which one lab found a high remanent polarisation (Y, La, Sr, Ba, Nd, Sm and Er) favour polar over monoclinic HfO2, at 6.25%, more than those with a low one (Al, Ga, In, Mg, Co and Ni): 42 of 42 pairs go the right way. This met our marks. The order within either group wasn't tested. Which way HfO2's phases move with more Y, Sr, Ba, Mg or Ce, against experiment: 5 of 6 go the right way. This met our marks. The wrong one is Mg's."], "members": [{"member": "n = 0 (Hf16Zr16O64)", "r²SCAN+rVV10": 0.0, "r²SCAN": 0.0, "PBEsol": 0.0, "LDA": 0.0, "HSE06": 0.0}, {"member": "n = 1 (Zr16Hf15MgO63)", "r²SCAN+rVV10": 0.0, "r²SCAN": 0.0, "PBEsol": 0.0, "LDA": 0.0, "HSE06": 0.0}, {"member": "n = 2 (Hf15Zr15Mg2O62)", "r²SCAN+rVV10": 0.0, "r²SCAN": 0.0, "PBEsol": 0.0, "LDA": 0.0, "HSE06": 0.0}], "agreement": {"margin": 2.0, "all methods": {"on_each_member's_sign": {"agree": 0, "disagree": 0, "too_close_to_tell": 3}, "on_each_pair's_order": {"agree": 0, "disagree": 0, "too_close_to_tell": 3}}, "r²SCAN against r²SCAN+rVV10": {"on_each_member's_sign": {"agree": 0, "disagree": 0, "too_close_to_tell": 3}, "on_each_pair's_order": {"agree": 0, "disagree": 0, "too_close_to_tell": 3}, "mean_difference": 0.0, "mean_absolute_difference_as_percent_of_the_mean_size": null, "mean_absolute_difference_in_changes_between_members_as_percent_of_their_mean_size": null}, "PBEsol against r²SCAN+rVV10": {"on_each_member's_sign": {"agree": 0, "disagree": 0, "too_close_to_tell": 3}, "on_each_pair's_order": {"agree": 0, "disagree": 0, "too_close_to_tell": 3}, "mean_difference": 0.0, "mean_absolute_difference_as_percent_of_the_mean_size": null, "mean_absolute_difference_in_changes_between_members_as_percent_of_their_mean_size": null}, "LDA against r²SCAN+rVV10": {"on_each_member's_sign": {"agree": 0, "disagree": 0, "too_close_to_tell": 3}, "on_each_pair's_order": {"agree": 0, "disagree": 0, "too_close_to_tell": 3}, "mean_difference": 0.0, "mean_absolute_difference_as_percent_of_the_mean_size": null, "mean_absolute_difference_in_changes_between_members_as_percent_of_their_mean_size": null}, "HSE06 against r²SCAN+rVV10": {"on_each_member's_sign": {"agree": 0, "disagree": 0, "too_close_to_tell": 3}, "on_each_pair's_order": {"agree": 0, "disagree": 0, "too_close_to_tell": 3}, "mean_difference": 0.0, "mean_absolute_difference_as_percent_of_the_mean_size": null, "mean_absolute_difference_in_changes_between_members_as_percent_of_their_mean_size": null}}}, {"quantity": "the polar phase's gap, in eV", "methods_and_checks": ["DFT, from structures that the learned potential PET-MAD proposed. Each semilocal functional has its own relaxations, and any other method is a single point on those of r²SCAN+rVV10. A film is a bulk cell, strained from its own composition's stress-free polar phase. The gap counts a defect's level. The nearest checks against measurements follow. The HSE06 gap, against a film of Hf0.5Zr0.5O2: 6% too high on 1 value (mark 10%). This met our marks."], "members": [{"member": "n = 0 (Hf16Zr16O64)", "r²SCAN+rVV10": 4.58, "r²SCAN": 4.58, "PBEsol": 4.03, "LDA": 4.06, "HSE06": 5.72}, {"member": "n = 1 (Zr16Hf15MgO63)", "r²SCAN+rVV10": 4.1, "r²SCAN": 4.17, "PBEsol": 3.67, "LDA": 3.65, "HSE06": 5.26}, {"member": "n = 2 (Hf15Zr15Mg2O62)", "r²SCAN+rVV10": 4.26, "r²SCAN": 4.3, "PBEsol": 3.78, "LDA": 3.8, "HSE06": 5.38}], "agreement": {"margin": 0.03, "all methods": {"on_each_member's_sign": {"agree": 3, "disagree": 0}, "on_each_pair's_order": {"agree": 3, "disagree": 0}}, "r²SCAN against r²SCAN+rVV10": {"on_each_member's_sign": {"agree": 3, "disagree": 0}, "on_each_pair's_order": {"agree": 3, "disagree": 0}, "mean_difference": 0.0367, "mean_absolute_difference_as_percent_of_the_mean_size": 0.9, "mean_absolute_difference_in_changes_between_members_as_percent_of_their_mean_size": 14.6}, "PBEsol against r²SCAN+rVV10": {"on_each_member's_sign": {"agree": 3, "disagree": 0}, "on_each_pair's_order": {"agree": 3, "disagree": 0}, "mean_difference": -0.487, "mean_absolute_difference_as_percent_of_the_mean_size": 11.3, "mean_absolute_difference_in_changes_between_members_as_percent_of_their_mean_size": 25.0}, "LDA against r²SCAN+rVV10": {"on_each_member's_sign": {"agree": 3, "disagree": 0}, "on_each_pair's_order": {"agree": 3, "disagree": 0}, "mean_difference": -0.477, "mean_absolute_difference_as_percent_of_the_mean_size": 11.1, "mean_absolute_difference_in_changes_between_members_as_percent_of_their_mean_size": 14.6}, "HSE06 against r²SCAN+rVV10": {"on_each_member's_sign": {"agree": 3, "disagree": 0}, "on_each_pair's_order": {"agree": 3, "disagree": 0}, "mean_difference": 1.14, "mean_absolute_difference_as_percent_of_the_mean_size": 26.4, "mean_absolute_difference_in_changes_between_members_as_percent_of_their_mean_size": 8.3}}}, {"quantity": "the barrier to uniform reversal by the tetragonal structure, in meV per formula unit", "methods_and_checks": ["DFT, from structures that the learned potential PET-MAD proposed. Each semilocal functional has its own relaxations, and any other method is a single point on those of r²SCAN+rVV10. A film is a bulk cell, strained from its own composition's stress-free polar phase. A barrier is its top over the starting state, so it leaves out the larger climb from any lower structure on the way. Barriers have no measured values. The nearest checks against measurements follow, for r²SCAN+rVV10. The steepest slope of a uniform reversal's energy against its polarisation, on the route where it's least, against the coercive fields along c of (111) HfO2 films with Ce, Y or Zr: 7.7 times as large on 5 values (mark 50%). This missed our marks. Films switch by nuclei and moving walls."], "members": [{"member": "n = 0 (Hf16Zr16O64)", "r²SCAN+rVV10": 64.5, "r²SCAN": 63.1, "PBEsol": 61.8, "LDA": 60.5, "HSE06": 61.9}, {"member": "n = 1 (Zr16Hf15MgO63)", "r²SCAN+rVV10": 51.3, "r²SCAN": 50.3, "PBEsol": 48.9, "LDA": 45.9, "HSE06": 48.6}, {"member": "n = 2 (Hf15Zr15Mg2O62)", "r²SCAN+rVV10": 37.5, "r²SCAN": 38.1, "PBEsol": 35.6, "LDA": 32.1, "HSE06": 36.3}], "agreement": {"margin": 2.0, "all methods": {"on_each_member's_sign": {"agree": 3, "disagree": 0}, "on_each_pair's_order": {"agree": 3, "disagree": 0}}, "r²SCAN against r²SCAN+rVV10": {"on_each_member's_sign": {"agree": 3, "disagree": 0}, "on_each_pair's_order": {"agree": 3, "disagree": 0}, "mean_difference": -0.6, "mean_absolute_difference_as_percent_of_the_mean_size": 2.0, "mean_absolute_difference_in_changes_between_members_as_percent_of_their_mean_size": 7.4}, "PBEsol against r²SCAN+rVV10": {"on_each_member's_sign": {"agree": 3, "disagree": 0}, "on_each_pair's_order": {"agree": 3, "disagree": 0}, "mean_difference": -2.33, "mean_absolute_difference_as_percent_of_the_mean_size": 4.6, "mean_absolute_difference_in_changes_between_members_as_percent_of_their_mean_size": 3.0}, "LDA against r²SCAN+rVV10": {"on_each_member's_sign": {"agree": 3, "disagree": 0}, "on_each_pair's_order": {"agree": 3, "disagree": 0}, "mean_difference": -4.93, "mean_absolute_difference_as_percent_of_the_mean_size": 9.7, "mean_absolute_difference_in_changes_between_members_as_percent_of_their_mean_size": 5.2}, "HSE06 against r²SCAN+rVV10": {"on_each_member's_sign": {"agree": 3, "disagree": 0}, "on_each_pair's_order": {"agree": 3, "disagree": 0}, "mean_difference": -2.17, "mean_absolute_difference_as_percent_of_the_mean_size": 4.2, "mean_absolute_difference_in_changes_between_members_as_percent_of_their_mean_size": 5.6}}}, {"quantity": "the barrier to uniform reversal across the cation planes, in meV per formula unit", "methods_and_checks": ["DFT, from structures that the learned potential PET-MAD proposed. Each semilocal functional has its own relaxations, and any other method is a single point on those of r²SCAN+rVV10. A film is a bulk cell, strained from its own composition's stress-free polar phase. A barrier is its top over the starting state, so it leaves out the larger climb from any lower structure on the way. Barriers have no measured values. The nearest checks against measurements follow, for r²SCAN+rVV10. The steepest slope of a uniform reversal's energy against its polarisation, on the route where it's least, against the coercive fields along c of (111) HfO2 films with Ce, Y or Zr: 7.7 times as large on 5 values (mark 50%). This missed our marks. Films switch by nuclei and moving walls."], "members": [{"member": "n = 0 (Hf16Zr16O64)", "r²SCAN+rVV10": 150.5, "r²SCAN": 164.5, "PBEsol": 154.6, "LDA": 150.6, "HSE06": 183.8}, {"member": "n = 1 (Zr16Hf15MgO63)", "r²SCAN+rVV10": 145.9, "r²SCAN": 157.2, "PBEsol": 148.3, "LDA": 146.2, "HSE06": 173.3}, {"member": "n = 2 (Hf15Zr15Mg2O62)", "r²SCAN+rVV10": 161.3, "r²SCAN": 169.7, "PBEsol": 158.7, "LDA": 159.6, "HSE06": 183.4}], "agreement": {"margin": 2.0, "all methods": {"on_each_member's_sign": {"agree": 3, "disagree": 0}, "on_each_pair's_order": {"agree": 2, "disagree": 0, "too_close_to_tell": 1}}, "r²SCAN against r²SCAN+rVV10": {"on_each_member's_sign": {"agree": 3, "disagree": 0}, "on_each_pair's_order": {"agree": 3, "disagree": 0}, "mean_difference": 11.2, "mean_absolute_difference_as_percent_of_the_mean_size": 7.4, "mean_absolute_difference_in_changes_between_members_as_percent_of_their_mean_size": 36.4}, "PBEsol against r²SCAN+rVV10": {"on_each_member's_sign": {"agree": 3, "disagree": 0}, "on_each_pair's_order": {"agree": 3, "disagree": 0}, "mean_difference": 1.3, "mean_absolute_difference_as_percent_of_the_mean_size": 2.0, "mean_absolute_difference_in_changes_between_members_as_percent_of_their_mean_size": 43.5}, "LDA against r²SCAN+rVV10": {"on_each_member's_sign": {"agree": 3, "disagree": 0}, "on_each_pair's_order": {"agree": 3, "disagree": 0}, "mean_difference": -0.433, "mean_absolute_difference_as_percent_of_the_mean_size": 0.5, "mean_absolute_difference_in_changes_between_members_as_percent_of_their_mean_size": 13.0}, "HSE06 against r²SCAN+rVV10": {"on_each_member's_sign": {"agree": 3, "disagree": 0}, "on_each_pair's_order": {"agree": 2, "disagree": 0, "too_close_to_tell": 1}, "mean_difference": 27.6, "mean_absolute_difference_as_percent_of_the_mean_size": 18.1, "mean_absolute_difference_in_changes_between_members_as_percent_of_their_mean_size": 72.7}}}, {"quantity": "the barrier on the lowest free path found, in meV per formula unit", "methods_and_checks": ["DFT, from structures that the learned potential PET-MAD proposed. Each semilocal functional has its own relaxations, and any other method is a single point on those of r²SCAN+rVV10. A film is a bulk cell, strained from its own composition's stress-free polar phase. A barrier is its top over the starting state, so it leaves out the larger climb from any lower structure on the way. On a free path the rows of atoms needn't reverse in step, so its barrier depends on the cell's size. The main method is r²SCAN+rVV10. The other methods have only the saddle that is highest in the main one. Barriers have no measured values. The nearest checks against measurements follow, for r²SCAN+rVV10. The steepest slope of a uniform reversal's energy against its polarisation, on the route where it's least, against the coercive fields along c of (111) HfO2 films with Ce, Y or Zr: 7.7 times as large on 5 values (mark 50%). This missed our marks. Films switch by nuclei and moving walls."], "members": [{"member": "n = 0 (Hf16Zr16O64)", "r²SCAN+rVV10": 35.5, "r²SCAN": 36.3, "PBEsol": 32.4, "LDA": 34.7, "HSE06": 38.9}, {"member": "n = 1 (Zr16Hf15MgO63)", "note": "Its own record lists a doubt. In PET-MAD the free path passes through a structure 45 meV per formula unit below both polar states. The barrier that is given counts from the start, and the climb out of that structure is larger.", "r²SCAN+rVV10": 32.4, "r²SCAN": 32.7, "PBEsol": 29.8, "LDA": 32.5, "HSE06": 34.4}, {"member": "n = 2 (Hf15Zr15Mg2O62)", "r²SCAN+rVV10": 28.3, "r²SCAN": 28.8, "PBEsol": 27.3, "LDA": 22.4, "HSE06": 29.3}], "agreement": {"margin": 2.0, "all methods": {"on_each_member's_sign": {"agree": 3, "disagree": 0}, "on_each_pair's_order": {"agree": 3, "disagree": 0}}, "r²SCAN against r²SCAN+rVV10": {"on_each_member's_sign": {"agree": 3, "disagree": 0}, "on_each_pair's_order": {"agree": 3, "disagree": 0}, "mean_difference": 0.533, "mean_absolute_difference_as_percent_of_the_mean_size": 1.7, "mean_absolute_difference_in_changes_between_members_as_percent_of_their_mean_size": 6.9}, "PBEsol against r²SCAN+rVV10": {"on_each_member's_sign": {"agree": 3, "disagree": 0}, "on_each_pair's_order": {"agree": 3, "disagree": 0}, "mean_difference": -2.23, "mean_absolute_difference_as_percent_of_the_mean_size": 7.0, "mean_absolute_difference_in_changes_between_members_as_percent_of_their_mean_size": 29.2}, "LDA against r²SCAN+rVV10": {"on_each_member's_sign": {"agree": 3, "disagree": 0}, "on_each_pair's_order": {"agree": 3, "disagree": 0}, "mean_difference": -2.2, "mean_absolute_difference_as_percent_of_the_mean_size": 7.1, "mean_absolute_difference_in_changes_between_members_as_percent_of_their_mean_size": 83.3}, "HSE06 against r²SCAN+rVV10": {"on_each_member's_sign": {"agree": 3, "disagree": 0}, "on_each_pair's_order": {"agree": 3, "disagree": 0}, "mean_difference": 2.13, "mean_absolute_difference_as_percent_of_the_mean_size": 6.7, "mean_absolute_difference_in_changes_between_members_as_percent_of_their_mean_size": 33.3}}}, {"quantity": "the polarisation that reverses by the tetragonal structure, in μC/cm²", "methods_and_checks": ["DFT, from structures that the learned potential PET-MAD proposed. Each semilocal functional has its own relaxations, and any other method is a single point on those of r²SCAN+rVV10. A film is a bulk cell, strained from its own composition's stress-free polar phase. The nearest checks against measurements follow, for r²SCAN+rVV10. The polarisation by the tetragonal route, against spontaneous ones inferred from Y-doped HfO2 films: 12% off on 3 values (mark 20%). This met our marks. That polarisation, against √3 times the remanent one of (111) HfO2 films with Ce, Y or Zr: 2.1 times as large on 5 values (mark 20%); the changes are 46% off; 2 of 2 go the right way. This missed our marks. A remanent value counts only the part of a film that is polar and switches."], "members": [{"member": "n = 0 (Hf16Zr16O64)", "r²SCAN+rVV10": 53.8, "r²SCAN": 52.0, "PBEsol": 54.5, "LDA": 56.6}, {"member": "n = 1 (Zr16Hf15MgO63)", "r²SCAN+rVV10": 49.7, "r²SCAN": 48.0, "PBEsol": 50.3, "LDA": 52.2}, {"member": "n = 2 (Hf15Zr15Mg2O62)", "r²SCAN+rVV10": 45.6, "r²SCAN": 44.4, "PBEsol": 46.3, "LDA": 47.5}], "agreement": {"margin": 0.3, "all methods": {"on_each_member's_sign": {"agree": 3, "disagree": 0}, "on_each_pair's_order": {"agree": 3, "disagree": 0}}, "r²SCAN against r²SCAN+rVV10": {"on_each_member's_sign": {"agree": 3, "disagree": 0}, "on_each_pair's_order": {"agree": 3, "disagree": 0}, "mean_difference": -1.57, "mean_absolute_difference_as_percent_of_the_mean_size": 3.2, "mean_absolute_difference_in_changes_between_members_as_percent_of_their_mean_size": 7.3}, "PBEsol against r²SCAN+rVV10": {"on_each_member's_sign": {"agree": 3, "disagree": 0}, "on_each_pair's_order": {"agree": 3, "disagree": 0}, "mean_difference": 0.667, "mean_absolute_difference_as_percent_of_the_mean_size": 1.3, "mean_absolute_difference_in_changes_between_members_as_percent_of_their_mean_size": 1.2}, "LDA against r²SCAN+rVV10": {"on_each_member's_sign": {"agree": 3, "disagree": 0}, "on_each_pair's_order": {"agree": 3, "disagree": 0}, "mean_difference": 2.4, "mean_absolute_difference_as_percent_of_the_mean_size": 4.8, "mean_absolute_difference_in_changes_between_members_as_percent_of_their_mean_size": 11.0}}}, {"quantity": "the polarisation that reverses across the cation planes, in μC/cm²", "methods_and_checks": ["DFT, from structures that the learned potential PET-MAD proposed. Each semilocal functional has its own relaxations, and any other method is a single point on those of r²SCAN+rVV10. A film is a bulk cell, strained from its own composition's stress-free polar phase. The nearest checks against measurements follow, for r²SCAN+rVV10. The polarisation by the tetragonal route, against spontaneous ones inferred from Y-doped HfO2 films: 12% off on 3 values (mark 20%). This met our marks. That polarisation, against √3 times the remanent one of (111) HfO2 films with Ce, Y or Zr: 2.1 times as large on 5 values (mark 20%); the changes are 46% off; 2 of 2 go the right way. This missed our marks. A remanent value counts only the part of a film that is polar and switches."], "members": [{"member": "n = 0 (Hf16Zr16O64)", "r²SCAN+rVV10": 67.3, "r²SCAN": 68.5, "PBEsol": 66.9, "LDA": 66.8}, {"member": "n = 1 (Zr16Hf15MgO63)", "r²SCAN+rVV10": 66.3, "r²SCAN": 67.5, "PBEsol": 66.0, "LDA": 66.0}, {"member": "n = 2 (Hf15Zr15Mg2O62)", "r²SCAN+rVV10": 69.4, "r²SCAN": 70.0, "PBEsol": 68.9, "LDA": 69.5}], "agreement": {"margin": 0.3, "all methods": {"on_each_member's_sign": {"agree": 3, "disagree": 0}, "on_each_pair's_order": {"agree": 3, "disagree": 0}}, "r²SCAN against r²SCAN+rVV10": {"on_each_member's_sign": {"agree": 3, "disagree": 0}, "on_each_pair's_order": {"agree": 3, "disagree": 0}, "mean_difference": 1.0, "mean_absolute_difference_as_percent_of_the_mean_size": 1.5, "mean_absolute_difference_in_changes_between_members_as_percent_of_their_mean_size": 19.4}, "PBEsol against r²SCAN+rVV10": {"on_each_member's_sign": {"agree": 3, "disagree": 0}, "on_each_pair's_order": {"agree": 3, "disagree": 0}, "mean_difference": -0.4, "mean_absolute_difference_as_percent_of_the_mean_size": 0.6, "mean_absolute_difference_in_changes_between_members_as_percent_of_their_mean_size": 6.5}, "LDA against r²SCAN+rVV10": {"on_each_member's_sign": {"agree": 3, "disagree": 0}, "on_each_pair's_order": {"agree": 3, "disagree": 0}, "mean_difference": -0.233, "mean_absolute_difference_as_percent_of_the_mean_size": 0.4, "mean_absolute_difference_in_changes_between_members_as_percent_of_their_mean_size": 19.4}}}]}